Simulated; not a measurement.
{"material": "amorphous SiO₂/largely crystalline HfO₂ with an oxide layer of 50% Al and 50% Na", "family": "dipole layers between amorphous silica and largely crystalline hafnia", "design": {"dopant": "Na", "codopant": "Al", "share": 50}, "added_cations_1e14_per_cm2": {"Al": 3.63, "Na": 3.63}, "method": "Learned potentials made this structure. NEP89 quenched the two films, and PET-MAD relaxed them, and then, with every mass set to 25 u, melted the middle of the stack at 5000 K, held it at 3200 K for 4.5 ps, cooled it to 1400 K in 9 ps and then to 100 K, and relaxed it. r²SCAN at 500 eV (PAW, Γ point, dipole correction) then relaxed it for up to 12 steps, towards 0.12 eV/Å. Atoms tagged 0 stayed where the potentials put them, and those tagged 2 moved as one body. The undoped stacks' and crystalline oxides' values were calculated beforehand in the DFT code, with the same PAW files. A threshold shift is the vacuum step of a blank, which is the same stack with a layer of HfO₂, less this stack's.", "check_against_measurements": "This method missed its check: for six elements, differences between mean shifts were 0.32 V off, where 0.25 was allowed and predicting no change gives 0.44. That supports a large change's direction, and not its size. The other quantities are unchecked. Measured with Al alone, in other stacks: +40 mV for each 10¹⁴/cm² (Suarez-Segovia et al., IEEE Electron Device Letters), and +0.12 V for 0.56 nm of its oxide (Zheng et al., IEEE Transactions on Electron Devices, 2022). No measured shift was compared for Na.", "limits": "There is no silicon channel, gate metal or fixed charge, and the layer was put at the interface by hand. The potentials have no explicit long-range electrostatics. PET-MAD's energies favour large dipoles more than r²SCAN's do, so it probably exaggerates differences between layers. The slab's free faces can set its gap. The melt's height is fixed by an assumed volume for each oxide, which the added thickness mostly repeats.", "note": "This is one small glass. Its step scatters from glass to glass by 0.6 to 1.2 V, depending on the layer, so only the mean of many is a prediction. A state's shares are as the DFT code divides it among the atoms, and another division would give other shares.", "zero_of_the_shifts": "The blank only adds HfO₂ to HfO₂, which should shift nothing, yet its vacuum step lies 0.26 ± 0.05 V from that of the stack with no layer, for an unknown cause. So the zero of these shifts is unsure by about that much, and those from the blank were mostly more negative than the measured ones.", "threshold_shift_of_all_cells_V": {"mean": -0.811, "standard_error": 0.077, "cells": 125, "mean_from_the_stack_with_no_layer": -0.545}, "r2SCAN": {"vacuum_step_hafnia_less_silica_eV": -1.076, "slab_gap_eV": 4.366, "highest_filled_state_shares": {"O": 0.95, "Si": 0.0, "Hf": 0.05, "Na": 0.0, "Al": 0.0}, "lowest_empty_state_shares": {"O": 0.47, "Si": 0.01, "Hf": 0.48, "Na": 0.03, "Al": 0.01}, "threshold_shift_V": -0.851, "largest_force_left_eV_per_angstrom": 0.047, "dopants": {"Al": {"effective_coordination_number": 4.15, "oxygen_bond_angstrom": 1.785, "share_of_its_oxygens_on_Si": 0.53, "share_of_its_oxygens_on_Hf": 0.67}, "Na": {"effective_coordination_number": 4.83, "oxygen_bond_angstrom": 2.4, "share_of_its_oxygens_on_Si": 0.45, "share_of_its_oxygens_on_Hf": 0.77}}, "Si_O_Si_bridges": 40, "oxygens_on_one_Si": 16, "O_O_bonds": 0}, "structure_from_the_learned_potentials": {"cell_angstrom": [10.5, 10.5, 28.0], "elements": "O O O O Si O O Si Si Si O O Si O O O O Si Si O O O O O Si Si O Si O O O O O Si Si Si O Si Si Si Si O O O O O O Si O O O O O O O O O O Si Si Si O O Si O O Si O O O Si O O O O O Hf O O Hf O O O O Hf O O O O O O O Hf O Hf O Hf O O Hf O O Hf Hf Hf Hf O Hf Hf O O Hf O O Hf O O O O O O Hf Hf O Hf O O O O O Hf Hf Hf O O Hf O Hf O O Hf O O O Na O O O Na Al O O Na Na O Al Al O O Al", "tags": "1011010000011000100100010110010101111111100011011001010111101110100100012111122221221221111122111222111211122112121221212111211212122222122112221111111111111111", "positions_angstrom": [[3.942, 5.912, 12.316], [8.428, 9.501, 7.35], [1.118, 2.558, 9.626], [1.845, 6.104, 10.578], [6.46, 1.243, 5.874], [8.516, 7.675, 11.942], [7.334, 5.438, 5.591], [0.918, 10.482, 6.388], [5.293, 10.36, 8.118], [8.407, 6.592, 6.049], [3.147, 2.494, 5.957], [8.602, 5.158, 12.91], [7.126, 7.979, 11.166], [2.041, 4.934, 5.927], [6.105, 4.55, 7.84], [6.341, 0.931, 7.466], [5.023, 10.362, 9.707], [0.314, 2.493, 8.201], [7.405, 8.448, 8.046], [1.798, 9.876, 10.096], [0.814, 1.424, 7.11], [8.409, 8.034, 5.219], [5.873, 8.886, 7.657], [4.623, 5.36, 9.852], [0.693, 5.272, 6.795], [4.706, 9.414, 10.977], [5.89, 1.692, 12.064], [3.574, 0.929, 6.002], [9.287, 2.164, 8.594], [5.31, 2.808, 9.726], [3.861, 0.274, 7.478], [3.583, 10.101, 11.936], [2.281, 0.068, 5.49], [0.545, 9.426, 9.171], [1.918, 6.11, 15.429], [9.418, 6.306, 11.967], [4.164, 7.954, 10.494], [0.64, 6.44, 9.599], [9.025, 1.234, 9.894], [6.649, 1.329, 13.48], [1.937, 10.178, 11.686], [7.872, 6.982, 7.541], [10.147, 10.115, 5.439], [5.003, 0.852, 5.204], [6.124, 9.136, 11.746], [0.107, 7.955, 9.583], [0.218, 3.897, 7.46], [6.529, 2.312, 10.676], [1.545, 1.219, 11.992], [9.927, 5.966, 6.024], [1.153, 6.205, 8.022], [6.256, 6.61, 11.316], [7.592, 0.254, 5.213], [2.074, 7.543, 14.702], [3.555, 4.084, 7.968], [7.419, 1.116, 10.042], [2.138, 4.908, 14.387], [7.432, 3.54, 11.186], [1.117, 2.636, 11.283], [6.264, 4.364, 6.209], [4.636, 6.479, 10.979], [9.798, 10.354, 9.62], [9.8, 5.79, 10.451], [4.898, 4.13, 8.881], [9.583, 1.908, 11.265], [6.743, 2.852, 5.759], [3.355, 4.049, 6.342], [2.551, 3.44, 11.638], [0.94, 9.397, 7.592], [4.732, 4.597, 5.653], [8.635, 9.6, 5.741], [7.48, 8.404, 9.653], [4.804, 9.585, 20.981], [0.725, 9.177, 17.748], [0.215, 3.762, 12.162], [6.11, 4.743, 17.936], [2.03, 5.192, 12.388], [7.573, 0.839, 22.74], [2.275, 9.583, 20.775], [1.033, 2.586, 22.363], [7.573, 7.841, 22.752], [1.284, 3.879, 17.898], [7.573, 4.334, 22.747], [5.13, 4.339, 22.789], [5.228, 0.69, 16.528], [5.13, 7.833, 22.792], [4.808, 2.588, 20.976], [8.774, 7.787, 19.083], [8.818, 0.646, 19.074], [8.805, 4.521, 19.019], [3.206, 7.859, 19.007], [4.243, 2.678, 16.996], [6.278, 2.586, 22.369], [10.052, 9.585, 20.984], [2.786, 2.621, 18.487], [6.829, 2.363, 16.476], [7.274, 6.116, 18.701], [5.131, 0.838, 22.792], [7.524, 6.094, 20.792], [6.277, 9.585, 22.373], [2.941, 6.099, 16.701], [0.465, 6.389, 18.406], [7.912, 9.172, 14.999], [1.028, 6.086, 22.365], [10.058, 0.406, 17.598], [9.964, 7.72, 17.176], [7.341, 7.367, 14.513], [3.69, 7.836, 21.26], [6.272, 6.087, 22.373], [1.348, 1.138, 18.087], [3.514, 4.4, 19.175], [8.937, 7.837, 21.274], [3.617, 10.027, 16.871], [7.523, 9.587, 20.788], [10.07, 4.695, 17.497], [4.807, 6.088, 20.973], [10.385, 4.34, 22.794], [8.609, 9.335, 17.056], [2.326, 7.839, 22.739], [6.094, 0.42, 18.299], [10.053, 6.089, 20.98], [2.418, 6.018, 18.641], [7.28, 9.427, 18.69], [3.592, 0.88, 19.205], [3.693, 4.337, 21.257], [6.242, 9.57, 15.96], [9.403, 1.195, 15.947], [2.28, 2.588, 20.775], [8.416, 6.272, 16.911], [2.326, 4.333, 22.732], [2.56, 9.788, 18.503], [3.695, 0.836, 21.258], [8.941, 4.338, 21.272], [10.386, 0.837, 22.792], [10.056, 2.59, 20.98], [1.032, 9.583, 22.364], [0.331, 6.073, 15.972], [8.943, 0.837, 21.269], [2.326, 0.834, 22.728], [9.071, 3.973, 15.83], [7.941, 5.575, 14.969], [2.277, 6.092, 20.779], [10.384, 7.834, 22.796], [7.528, 2.592, 20.786], [4.635, 7.877, 16.593], [0.261, 6.631, 12.838], [7.567, 0.015, 13.592], [6.186, 7.776, 18.454], [3.672, 1.813, 12.93], [8.899, 3.352, 12.2], [6.224, 4.697, 15.133], [9.913, 8.456, 15.074], [7.02, 2.471, 18.755], [5.941, 4.69, 12.726], [1.097, 9.279, 12.675], [5.679, 3.745, 16.574], [0.669, 8.104, 13.847], [5.41, 1.365, 14.509], [7.861, 2.54, 13.724], [8.3, 2.437, 15.515]]}, "structure_after_r2SCAN": {"cell_angstrom": [10.5, 10.5, 28.0], "elements": "O O O O Si O O Si Si Si O O Si O O O O Si Si O O O O O Si Si O Si O O O O O Si Si Si O Si Si Si Si O O O O O O Si O O O O O O O O O O Si Si Si O O Si O O Si O O O Si O O O O O Hf O O Hf O O O O Hf O O O O O O O Hf O Hf O Hf O O Hf O O Hf Hf Hf Hf O Hf Hf O O Hf O O Hf O O O O O O Hf Hf O Hf O O O O O Hf Hf Hf O O Hf O Hf O O Hf O O O Na O O O Na Al O O Na Na O Al Al O O Al", "tags": "1011010000011000100100010110010101111111100011011001010111101110100100012111122221221221111122111222111211122112121221212111211212122222122112221111111111111111", "positions_angstrom": [[4.153, 5.869, 12.266], [8.428, 9.501, 7.35], [1.19, 2.563, 9.58], [2.008, 6.084, 10.524], [6.46, 1.243, 5.874], [8.677, 7.718, 11.878], [7.334, 5.438, 5.591], [0.918, 10.482, 6.388], [5.293, 10.36, 8.118], [8.407, 6.592, 6.049], [3.147, 2.494, 5.957], [8.764, 5.215, 12.789], [7.255, 8.022, 11.155], [2.041, 4.934, 5.927], [6.105, 4.55, 7.84], [6.341, 0.931, 7.466], [5.092, 10.379, 9.71], [0.314, 2.493, 8.201], [7.405, 8.448, 8.046], [1.934, 10.058, 9.984], [0.814, 1.424, 7.11], [8.409, 8.034, 5.219], [5.873, 8.886, 7.657], [4.701, 5.433, 9.772], [0.693, 5.272, 6.795], [4.835, 9.44, 10.993], [6.086, 1.768, 12.096], [3.574, 0.929, 6.002], [9.287, 2.164, 8.594], [5.345, 2.842, 9.763], [3.861, 0.274, 7.478], [3.717, 10.174, 11.918], [2.281, 0.068, 5.49], [0.643, 9.481, 9.183], [2.486, 6.168, 15.177], [9.569, 6.344, 11.86], [4.283, 7.983, 10.528], [0.781, 6.47, 9.592], [9.056, 1.216, 9.892], [6.963, 1.391, 13.442], [2.093, 10.274, 11.583], [7.872, 6.982, 7.541], [10.147, 10.115, 5.439], [5.003, 0.852, 5.204], [6.252, 9.166, 11.768], [0.347, 8.009, 9.696], [0.218, 3.897, 7.46], [6.624, 2.363, 10.65], [1.68, 1.287, 11.968], [9.927, 5.966, 6.024], [1.153, 6.205, 8.022], [6.41, 6.637, 11.263], [7.592, 0.254, 5.213], [2.538, 7.443, 14.176], [3.555, 4.084, 7.968], [7.444, 1.118, 10.008], [2.567, 4.819, 14.303], [7.565, 3.595, 11.08], [1.334, 2.69, 11.212], [6.264, 4.364, 6.209], [4.792, 6.497, 10.94], [9.848, 10.344, 9.61], [9.921, 5.815, 10.357], [4.898, 4.13, 8.881], [9.612, 1.876, 11.25], [6.743, 2.852, 5.759], [3.355, 4.049, 6.342], [2.757, 3.471, 11.535], [0.94, 9.397, 7.592], [4.732, 4.597, 5.653], [8.635, 9.6, 5.741], [7.551, 8.459, 9.641], [5.549, 9.766, 20.716], [1.431, 9.314, 17.403], [0.378, 3.773, 12.05], [6.769, 4.925, 17.758], [2.236, 5.206, 12.328], [8.318, 1.02, 22.476], [3.02, 9.764, 20.51], [1.778, 2.766, 22.099], [8.318, 8.022, 22.488], [1.875, 3.946, 17.574], [8.318, 4.515, 22.482], [5.874, 4.52, 22.525], [5.791, 0.89, 16.614], [5.874, 8.014, 22.527], [5.553, 2.768, 20.711], [9.479, 7.971, 18.832], [9.57, 0.838, 18.812], [9.497, 4.672, 18.766], [3.908, 8.016, 18.764], [4.825, 2.843, 16.851], [7.023, 2.767, 22.105], [10.796, 9.766, 20.719], [3.363, 2.79, 18.318], [7.399, 2.531, 16.327], [7.944, 6.302, 18.486], [5.876, 1.019, 22.527], [8.269, 6.275, 20.527], [7.021, 9.766, 22.108], [3.548, 6.324, 16.4], [1.141, 6.498, 18.17], [8.425, 9.304, 14.888], [1.773, 6.267, 22.101], [10.741, 0.568, 17.307], [10.604, 7.864, 16.995], [7.639, 7.554, 14.534], [4.435, 8.017, 20.996], [7.017, 6.267, 22.108], [2.007, 1.247, 17.917], [4.139, 4.589, 18.907], [9.682, 8.018, 21.01], [4.284, 10.07, 16.676], [8.268, 9.768, 20.523], [10.704, 4.829, 17.202], [5.552, 6.269, 20.708], [11.13, 4.52, 22.53], [9.34, 9.535, 16.835], [3.071, 8.02, 22.474], [6.803, 0.716, 18.321], [10.798, 6.27, 20.715], [3.091, 6.225, 18.38], [7.939, 9.646, 18.393], [4.293, 1.041, 18.905], [4.438, 4.518, 20.993], [6.997, 9.814, 16.148], [10.034, 1.458, 15.729], [3.024, 2.769, 20.51], [9.03, 6.448, 16.699], [3.071, 4.514, 22.467], [3.194, 9.931, 18.283], [4.44, 1.017, 20.994], [9.686, 4.519, 21.008], [11.131, 1.018, 22.528], [10.8, 2.77, 20.716], [1.776, 9.764, 22.1], [0.935, 6.238, 15.768], [9.688, 1.018, 21.005], [3.071, 1.015, 22.464], [9.55, 4.18, 15.572], [8.32, 5.741, 14.842], [3.022, 6.273, 20.514], [11.129, 8.015, 22.532], [8.273, 2.772, 20.521], [5.378, 8.005, 16.352], [0.432, 6.6, 12.721], [7.899, 0.081, 13.484], [6.871, 7.956, 18.283], [3.885, 1.857, 13.018], [9.054, 3.377, 12.078], [6.63, 4.843, 15.004], [10.361, 8.49, 14.865], [7.942, 2.699, 18.481], [6.175, 4.746, 12.714], [1.239, 9.293, 12.465], [6.233, 3.894, 16.463], [1.014, 8.059, 13.61], [5.805, 1.382, 14.549], [8.168, 2.611, 13.609], [8.825, 2.607, 15.317]]}, "run_times": ["melt and quench of 2 cells with the learned potential PET-MAD, 64 runs (160 atoms): 2,497 to 6,176 s each on 4 vCPUs (AMD EPYC, Intel Xeon).", "r²SCAN relaxation, 125 runs (160 atoms): 102 to 936 s each on 16 vCPUs (AMD EPYC, Intel Xeon).", "HSE06 single point, 4 runs (160 atoms): 386 to 855 s each on 16 vCPUs (AMD EPYC, Intel Xeon)."]}